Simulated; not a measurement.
{"formula": "Cr2Ru5Ir", "space_group": "Amm2", "property": "magnetocrystalline anisotropy and orbital moments", "method": {"name": "r²SCAN with spin–orbit coupling, in the projected form, by second variation, summed by tetrahedra", "program": "dft", "known_error": "On 20 ferromagnetic metals in our tests, given their measured structures and orders, it had the measured easy direction for 16 and the anisotropy constant within a factor of two for 10, but another order can reverse its sign. r²SCAN has no unique form for spins that can tilt. On 60 random magnets with small cells, in the DFT code but with smearing, older PAW data and coarser k-meshes, the spin–orbit part in its multicollinear form, which we trust less, differed from the projected form's by a median of 21%, and had the other sign for 6. In the projected form, second variation came within 10% of self-consistent runs for 56 of the 58 of those that had both."}, "notes": ["With so heavy an element, second variation can be a third off a self-consistent result.", "The anisotropy is for 0 K, and includes the dipolar energy. We haven't tested the orbital moments against measurements.", "An element's sites are numbered as they come in the structure.", "The remaining notes are on the crystal's structure and ground state.", "r²SCAN puts the magnetic metals Cr, Fe and Co too low in energy beside many of their compounds, so one that has been made can seem unstable, most of all where that element is among its competing phases.", "r²SCAN can give a metal moments that are too large, or that the real one lacks, and can choose the wrong order."], "values": {"anisotropy_constant_MJ_per_m3": 2.23, "anisotropy_energy_meV_per_magnetic_atom": 0.75, "easy_axis": "c", "hard_axis": "a", "direction_is_clear_of_the_k_point_error": true, "spin_magnetisation_T": 0.18, "orbital_moments_μB": {"spins along c": {"Cr1": 0.009, "Cr2": 0.02, "Ru1": 0.019, "Ru2": 0.047, "Ru3": 0.034, "Ir": 0.044}, "spins along b": {"Cr1": 0.025, "Cr2": 0.011, "Ru1": 0.038, "Ru2": 0.04, "Ru3": 0.035, "Ir": 0.056}}}, "structure": {"cell": {"a": 4.272, "b": 5.395, "c": 9.356}, "sites": [["Cr", "2a", 0, 0, 0], ["Cr", "2b", 0.5, 0, 0.3337], ["Ru", "2a", 0, 0, 0.4998], ["Ru", "4d", 0, 0.247, 0.2512], ["Ru", "4e", 0.5, 0.2474, 0.0843], ["Ir", "2b", 0.5, 0, 0.8356]], "relaxed_in": "r²SCAN", "starting_structure": "a calculated one from the Open Quantum Materials Database"}, "ground_state": {"method": "r²SCAN", "program": "dft", "energy_above_hull_meV_per_atom": 30, "magnetic_order": "ferrimagnetic"}, "notes_on_the_results": {"notes": ["Spin–orbit coupling is added to the collinear state by second variation. In r²SCAN the spin moments within atomic spheres are Cr1 2.43, Cr2 2.41, Ru1 −0.59, Ru2 −0.66, Ru3 −0.62, Ir −0.32 μB. The magnetic atoms are taken to be those of Cr1 and Cr2.", "The easiest direction is c. Spins along b cost 0.75 meV per magnetic atom more, and along a, the hardest, 1.54. The barrier between the first two is K = 2.23 MJ/m³, to within about 0.10 from the k-points and how they are summed.", "In meV per magnetic atom, the energy along b less that along c is made of +0.73 from spin–orbit coupling in second variation with smearing, +0.02 from removing the smearing and −0.01 from the dipolar fields between the atoms (without a sample's shape). Half the change in each element's spin–orbit energy is Cr −0.03, Ru +0.06, Ir +0.68. That splits what two elements cause together equally between them, and would add up to the first part if second order were exact.", "Orbital moments are means over a site's atoms, projected on orthogonalised (Löwdin) atomic orbitals, in second variation, and positive where parallel to the atom's spin.", "The anisotropy field 2|K|/M would be 31.1 T and the hardness 9.27, but no field, magnetic hardness or energy product is given as a value where μ₀M is under 0.2 T.", "The dipolar part is summed over the spin density of the run without spin–orbit coupling. It leaves out each atom's field on itself, taking an atom to be all the points that lie nearest to it.", "In its projected form, r²SCAN sees the spin density only along the direction that is being tested, so a tilt of the spins away from that direction has no exchange field.", "The finest k-mesh has 11,907 points. The directions' energies are summed on it by tetrahedra, which have no smearing but converge more slowly with the k-mesh. The density, the spin and orbital moments and the elements' shares have a Gaussian smearing of 0.1 eV. The PAW data and the cutoff, of 627 eV, are the defaults of the DFT code."]}, "run_times": {"this_property": ["r²SCAN single point (8 atoms, 441 k-points, spin-polarised): 34 s on 4 vCPUs (Intel Xeon).", "NumPy and SciPy, dipolar sum over the spin density: 3 s on 4 vCPUs (Intel Xeon).", "r²SCAN single point with force-theorem magnetic anisotropy, continued from the converged state, 2 runs (8 atoms, 441 k-points, spin-polarised): 5.9 min (3,528-point k-mesh for the non-self-consistent bands) and 18 min (11,907-point k-mesh for the non-self-consistent bands) on 4 vCPUs (Intel Xeon).", "Together these used 99 vCPU-minutes."]}}